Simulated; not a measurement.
{"formula": "Ca3ZnAl4O10", "space_group": "Pca2_1", "property": "relaxed structure and formation energy", "method": {"name": "r²SCAN", "program": "dft", "known_error": "On oxides and halides in our tests, it missed measured formation enthalpies by 0.07 eV per atom and volumes by 1% on average. Its competing phases and elements may have used any of our builds. Put on one zero, their energies agreed within 0.13 meV per atom in nine of ten, but about one magnetic run in fifty ended in another state."}, "notes": ["A learned potential took the relaxation's first steps, and DFT finished it. No distortion of lower symmetry was looked for, except any that an order of spins or orbitals brings, so the crystal may be unstable against one.", "The hull is built from a list of measured and predicted phases of these elements, in the same method. Most of those were relaxed by a learned potential and then loosely by DFT, which in a few left the potential's cell as it was.", "A label such as Ca1 counts that element's sites, in the structure's order.", "The formation energy is relative to fcc Ca, hcp Zn, fcc Al and O₂ molecules.", "Our list of phases has no other structure of this formula, so none was compared.", "The gap in r²SCAN is typically 20 to 30% too narrow, by our tests."], "values": {"formation_energy_eV_per_atom": -3.129, "energy_above_hull_meV_per_atom": 9, "cohesive_energy_eV_per_atom": 5.93, "band_gap_eV": 4.25, "gap_is_direct": true, "least_direct_gap_eV": 4.25, "density_g_per_cm3": 3.28, "volume_Å3_per_atom": 12.74, "magnetic_order": "none", "dimensions_of_bonding": 3, "is_polar": true, "nearest_neighbours_Å": {"Al–O": 1.73, "Zn–O": 1.9, "Ca–O": 2.31}, "neighbours": {"Ca1 and Ca2": "6 O at 2.31 to 2.51 Å [more O from 3.22 Å]", "Ca3": "8 O at 2.34 to 3.07 Å and 1 Al at 3.03 Å", "Zn": "4 O at 1.90 to 1.97 Å [ZnO₄ tetrahedron, angles 98 to 122°]", "Al1, Al2, Al3 and Al4": "4 O at 1.73 to 1.79 Å [AlO₄ tetrahedron, angles 101 to 119°]", "O1 and O8": "1 Al at 1.74 to 1.75 Å, 1 Zn at 1.94 to 1.95 Å (Al–O–Zn 114 to 174°) and 2 Ca at 2.31 to 2.51 Å", "O2": "2 Al at 1.75 and 1.76 Å (123° apart), 1 Zn at 1.97 Å and 1 Ca at 2.81 Å", "O3, O7, O9 and O10": "2 Al at 1.74 to 1.78 Å (118 to 140° apart) and 2 Ca at 2.38 to 2.66 Å", "O4": "2 Al at 1.75 and 1.79 Å (123° apart) and 2 Ca at 2.45 and 3.07 Å", "O5": "1 Al at 1.76 Å, 1 Zn at 1.90 Å (Al–O–Zn 116°) and 2 Ca at 2.35 and 2.64 Å", "O6": "1 Al at 1.73 Å and 3 Ca (1 at 2.34, 1 at 2.37 and 1 at 2.42 Å)"}, "shortest_distances_of_other_pairs_Å": {"Ca–Zn": 2.94, "Ca–Al": 2.94, "Al–Al": 3.04, "Zn–Al": 3.09, "Ca–Ca": 3.55}, "lowest_mixture_of_other_formulas": [{"formula": "Ca2Al2O5", "space_group": "Ima2", "share_of_atoms": 0.5, "formation_energy_eV_per_atom": -3.308, "structure_is_from": "the Materials Project"}, {"formula": "ZnAl2O4", "space_group": "Fd-3m", "share_of_atoms": 0.389, "formation_energy_eV_per_atom": -2.897, "structure_is_from": "the Materials Project"}, {"formula": "CaO", "space_group": "Fm-3m", "share_of_atoms": 0.111, "formation_energy_eV_per_atom": -3.219, "structure_is_from": "the Materials Project"}], "energy_above_that_mixture_meV_per_atom": 9}, "structure": {"cell": {"a": 16.749, "b": 5.124, "c": 10.688}, "sites": [["Ca", "4a", 0.1059, 0.2094, 0], ["Ca", "4a", 0.1096, 0.2089, 0.3517], ["Ca", "4a", 0.2087, 0.2294, 0.6612], ["Zn", "4a", 0.0797, 0.6485, 0.5221], ["Al", "4a", 0.0302, 0.1361, 0.6748], ["Al", "4a", 0.0754, 0.6338, 0.8207], ["Al", "4a", 0.1646, 0.764, 0.1718], ["Al", "4a", 0.248, 0.7038, 0.9209], ["O", "4a", 0.0045, 0.5098, 0.9235], ["O", "4a", 0.0579, 0.4666, 0.6806], ["O", "4a", 0.0716, 0.9293, 0.1721], ["O", "4a", 0.0719, 0.9749, 0.8078], ["O", "4a", 0.0851, 0.0151, 0.5471], ["O", "4a", 0.1656, 0.4272, 0.1715], ["O", "4a", 0.1697, 0.5087, 0.8622], ["O", "4a", 0.181, 0.4854, 0.4799], ["O", "4a", 0.212, 0.9115, 0.0408], ["O", "4a", 0.2143, 0.9076, 0.301]], "relaxed_in": "r²SCAN", "before_relaxation": {"source": "a calculated one from the Materials Project", "space_group": "Pca2_1", "cell": {"a": 16.93, "b": 5.189, "c": 10.814}, "sites": [["Ca", "4a", 0.1065, 0.2038, 0], ["Ca", "4a", 0.1095, 0.204, 0.3526], ["Ca", "4a", 0.2093, 0.2276, 0.6623], ["Zn", "4a", 0.079, 0.643, 0.5229], ["Al", "4a", 0.0304, 0.1311, 0.675], ["Al", "4a", 0.0768, 0.6288, 0.821], ["Al", "4a", 0.1643, 0.7585, 0.1733], ["Al", "4a", 0.2486, 0.6983, 0.9228], ["O", "4a", 0.0063, 0.5087, 0.9244], ["O", "4a", 0.0605, 0.4577, 0.682], ["O", "4a", 0.0718, 0.9261, 0.1738], ["O", "4a", 0.0733, 0.9683, 0.806], ["O", "4a", 0.0821, 0.0107, 0.5448], ["O", "4a", 0.1655, 0.4224, 0.1721], ["O", "4a", 0.1706, 0.5036, 0.8638], ["O", "4a", 0.1808, 0.4786, 0.4808], ["O", "4a", 0.2123, 0.9052, 0.0427], ["O", "4a", 0.2135, 0.9011, 0.3031]]}}, "notes_on_the_results": {"notes": ["Through its 6 O, Ca1 shares edges with 3 Ca and 2 Al, and corners with 1 Ca (Ca–O–Ca 175°), 1 Zn and 6 Al. Through its 6 O, Ca2 shares edges with 3 Ca, 1 Zn and 1 Al, and corners with 1 Ca (Ca–O–Ca 175°), 1 Zn and 6 Al. Through its 8 O, Ca3 shares a face with 1 Al, edges with 4 Ca, 1 Zn and 2 Al, and corners with 1 Zn and 6 Al. Through its 4 O, Zn shares edges with 2 Ca, and corners with 3 Ca and 5 Al. Through its 4 O, each Al shares a face with 0 to 1 Ca, edges with 0 to 3 Ca, and corners with 3 to 8 Ca, 0 to 2 Zn and 3 Al (Al–O–Al 118 to 140°).", "The relaxed crystal is itself among the listed phases, one from the Materials Project, and the Materials Project or the COD lists a sample in its space group.", "No moments survive from a start with parallel spins.", "The band gap is direct, at Γ."]}, "run_times": {"relaxation_and_ground_state": ["The learned potential PET-MAD, first guess at the structure, which DFT may not use (72 atoms): 25 s on 4 vCPUs (Intel Xeon).", "r²SCAN single point, 2 runs (72 atoms): 37 s (12 k-points, spin-polarised) and 44 s (48 k-points) on 16 vCPUs (AMD EPYC).", "r²SCAN relaxation (72 atoms, 12 k-points, 5 steps): 43 s on 16 vCPUs (AMD EPYC).", "r²SCAN single point with band energies, 2 runs (72 atoms, 12 k-points): 25 s (bands at 4 k-points) and 65 s (bands at 39 k-points) on 16 vCPUs (AMD EPYC).", "Together these used 59 vCPU-minutes."]}}